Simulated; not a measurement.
{"formula": "PdGaRhO6", "space_group": "P4_2nm", "property": "magnetic ground state among collinear orders", "method": {"name": "r²SCAN", "program": "dft", "known_error": "On insulators without a U in our tests, it told rightly whether a magnet has a net moment or is an antiferromagnet in 124 of 135, missed measured ordered moments by 0.4 μB on average, and gave an order to 9 of 22 that really have none. Its competing phases and elements may have used any of our builds. Put on one zero, their energies agreed within 0.13 meV per atom in nine of ten, but about one magnetic run in fifty ended in another state."}, "notes": ["The moments are spins alone, and a site's is that within a sphere whose radius is about 0.4 of its atom's shortest bond. That holds only a third to three quarters of a 4d or 5d ion's spin.", "A label such as O1 counts that element's sites, in the structure's order."], "caution": "Some of these results are doubtful; see the notes after them.", "values": {"magnetic_order": "antiferromagnetic", "kind_of_order_is_decided_in_this_method": true, "net_moment_μB_per_formula_unit": 0.0, "site_moments_μB": {"Pd": [0.04, -0.04], "Rh": [0.71, -0.71], "O1": [0.12, -0.12], "O2": [0.12, -0.12], "O3": [0.11, -0.11]}, "list_of_orders": [{"order": "the ground state's order (spins opposed in all of the Rh–Rh pairs at 4.51 Å and half at 5.58 Å)", "energy_meV_per_magnetic_atom": -32}, {"order": "spins opposed in none of the Rh–Rh pairs at 4.51 Å and all at 5.58 Å", "energy_meV_per_magnetic_atom": -25}, {"order": "spins opposed in half of the Rh–Rh pairs at 4.51 Å and half at 5.58 Å", "energy_meV_per_magnetic_atom": -23}, {"order": "spins opposed in none of the Rh–Rh pairs at 4.51 Å and half at 5.58 Å", "energy_meV_per_magnetic_atom": -11.9}, {"order": "parallel spins", "energy_meV_per_magnetic_atom": 0}]}, "structure": {"cell": {"a": 4.506, "c": 9.163}, "sites": [["Pd", "2a", 0, 0, 0], ["Ga", "2a", 0, 0, 0.332], ["Rh", "2a", 0, 0, 0.6645], ["O", "4c", 0.1904, 0.1904, 0.4981], ["O", "4c", 0.1927, 0.1927, 0.8302], ["O", "4c", 0.1961, 0.1961, 0.1688]], "relaxed_in": "r²SCAN", "starting_structure": "a calculated one from the Alexandria database"}, "ground_state": {"method": "r²SCAN", "program": "dft", "energy_above_hull_meV_per_atom": 48}, "notes_on_the_results": {"notes": ["By their coarse meshes of k-points, the list's energies can be several meV off.", "Spins are opposed in all of the Rh–Rh pairs at 4.51 Å and in half at 5.58 Å. The spins form (111) layers 1.5 Å apart, two up and two down.", "This is the lowest state found from 11 collinear starts. The list's distances and energies, per Rh, are from rougher runs with fewer k-points, on the structure relaxed from parallel spins. With the two compared states relaxed and with the full k-points, this state lies 32 meV per Rh below parallel spins. The list leaves out further states, from −16.3 up. In the list, the states at −25, −11.9 and 0 are metals.", "Without a U, the gap in r²SCAN of a compound with moments on an open d shell can be several times too narrow.", "The ground state leaves out spin–orbit coupling, which is strong on Rh, and can change or remove the moments, and with them the order and any gap."]}}